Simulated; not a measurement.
{"formula": "SbSI", "space_group": "Pnma", "property": "the electronic and static permittivities, Born charges and optical vibrations at Γ", "method": {"name": "the dielectric response, starting from the crystal as relaxed in r²SCANh", "program": "our DFT code", "run_in": "r²SCANh", "by_quantity": ["birefringence: r²SCANh, of the electrons alone, at long wavelengths; in size", "refractive index: r²SCANh, of the electrons alone, at long wavelengths"], "in_general": "Perturbation theory gives the electronic permittivity and, except in most magnets, the Born charges. Where it can't take the ground state's functional, another stands in. Harmonic vibrations give the ions' part. Against measurements, r²SCAN's electronic permittivity was typically 5% off (HSE06's 2%), at worst 31% high or 66% low, and the top frequency 3%. Across 120 crystals, r²SCAN's static permittivity was typically 4% off below 20, and 21% above. Our DFT code gives the electrons' response and force constants. A repeat uses VASP. Our own scripts take slopes where runs give only forces or Berry phases, impose symmetry and sum rules, find the modes, and apply Gonze and Lee's formulas.", "caveats": ["Our DFT code calculated the response to a field and the vibrations at Γ by perturbation theory in r²SCANh, for the relaxed crystal. The force constants come from a coarser k-mesh than usual, and are corrected by the change that r²SCAN shows between the two. The field's k-mesh was a little too coarse. So the response is corrected by two thirds of the change that r²SCAN shows from that mesh to a converged one, since HSE06's electronic permittivity changed by about that share in our tests."]}, "caution": "Some of these results are doubtful; see the notes after them.", "structure": {"cell": {"a": 8.871, "b": 4.102, "c": 10.489}, "sites": [["Sb", "4c", 0.1071, 0.25, 0.1243], ["S", "4c", 0.3487, 0.25, 0.4605], ["I", "4c", 0.0153, 0.25, 0.6795]], "relaxed_in": "r²SCANh", "starting_structure": "a measured one from the Crystallography Open Database"}, "values": {"electronic_permittivity": 7.77, "static_permittivity": null, "refractive_index": 2.787, "birefringence": 0.993, "lowest_optical_vibration_at_Γ_in_cm⁻¹": -27, "highest_vibration_at_Γ_without_the_longitudinal_shift_in_cm⁻¹": 339, "highest_vibration_at_Γ_with_the_longitudinal_shift_in_cm⁻¹": 344}, "notes_on_the_results": {"notes": ["Our DFT code calculated the response to a field and the vibrations at Γ by perturbation theory in r²SCANh, for the relaxed crystal. The force constants come from a coarser k-mesh than usual, and are corrected by the change that r²SCAN shows between the two. The field's k-mesh was a little too coarse. So the response is corrected by two thirds of the change that r²SCAN shows from that mesh to a converged one, since HSE06's electronic permittivity changed by about that share in our tests. Uncorrected, its mean is 7.66.", "Electronic permittivity ε∞, with the ions held: 5.24 along a, 10.77 along b and 7.29 along c, with a mean of 7.77. Well below the gap and above the vibrations, the mean gives a refractive index of 2.787, and the birefringence is 0.993.", "Born charges in e, as means over directions: Sb +4.14 (principal values +1.70, +3.69 and +7.04), S −2.17 (principal values −3.94, −1.96 and −0.60), I −1.97 (principal values −3.10, −2.31 and −0.51).", "The static permittivity is too unsure to count as a result. A vibration at Γ is imaginary, at 27i cm⁻¹, so in r²SCANh the crystal would distort, unless zero-point motion or heat holds it. The ions' response holds only at a minimum. Moving the atoms along the vibration at 27i cm⁻¹ would lower the space group to Pna2_1. From the electrons and the real vibrations alone, the static permittivity would be 6.88 along a, 17.6 along b and 14.7 along c, with a mean of 13.1.", "Optical vibrations at Γ, without the longitudinal shift, run from 27i to 339 cm⁻¹, and number 33. Other imaginary ones lie at 10i cm⁻¹. The lowest one's kinetic energy is 56% Sb and 42% I, and the highest one's 79% S and 20% Sb. With the field that a long polar wave brings, the highest frequency in any direction is 344 cm⁻¹."], "on_the_method": {"caveats": ["The static permittivity is too unsure to count as a result. A vibration at Γ is imaginary, at 27i cm⁻¹, so in r²SCANh the crystal would distort, unless zero-point motion or heat holds it.", "Other imaginary ones lie at 10i cm⁻¹."]}}, "run_times": {"this_calculation": ["Our DFT code, r²SCANh DFPT Γ-point phonons with their ground state (12 atoms, 8 k-points): 16 min on 16 vCPUs (AMD EPYC).", "Our DFT code, r²SCAN DFPT Γ-point phonons with their ground state (12 atoms, 8 k-points): 4.4 min on 4 vCPUs (Intel Xeon).", "Our DFT code, r²SCAN DFPT Γ-point phonons with their ground state (12 atoms, 40 k-points): 1.9 min on 16 vCPUs (AMD EPYC).", "Our DFT code, r²SCANh single point (12 atoms, 12 k-points): 63 s on 16 vCPUs (AMD EPYC).", "Our DFT code, r²SCANh DFPT permittivity and Born charges with their ground state (12 atoms, 12 k-points): 6.8 min on 16 vCPUs (AMD EPYC).", "Our DFT code, r²SCANh DFPT permittivity and Born charges with their ground state (12 atoms, 48 k-points): 14 min on 32 vCPUs (AMD EPYC).", "Our DFT code, r²SCAN DFPT permittivity and Born charges with their ground state (12 atoms, 12 k-points): 87 s on 4 vCPUs (AMD EPYC).", "Our DFT code, r²SCAN DFPT permittivity and Born charges with their ground state, 2 runs (12 atoms): 99 s (48 k-points) and 2.3 min (40 k-points, 672-point k-mesh for the field's response in a reduced basis) on 16 vCPUs (AMD EPYC).", "Together these used 16 vCPU-hours."]}}